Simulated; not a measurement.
{"formula": "Na2MnNpSe4", "space_group": "P2/m", "property": "magnetic ground state among collinear orders", "method": {"name": "r²SCAN", "program": "dft", "known_error": "On compounds of Ce, Yb and the actinides in our tests, it told rightly whether a magnet has a net moment or is an antiferromagnet in 29 of 41, and gave moments to 30 of 43 that have no magnetic order."}, "notes": ["The moments are spins alone, and a site's is that within a sphere whose radius is about 0.4 of its atom's shortest bond.", "A label such as Se1 counts that element's sites, in the structure's order.", "The values with spin–orbit coupling rest on a further run, with no atom moved and the spins started along c. All the others leave it out. A small change in an actinide's spin doesn't show that the coupling matters little.", "A partly filled 5f shell has several states in r²SCAN, and a calculation can end in one that is up to 0.1 eV per atom above the lowest, with another gap and another ranking of the magnetic orders.", "The moments on neptunium are the spins alone, without the orbital moment, which opposes the spin and is usually as large or larger. The real moments on neptunium, and their order, may be quite different, or they may vanish.", "The fillings of the 5f orbitals in these states weren't compared, so some of the difference between them may not be a coupling of the spins.", "r²SCAN puts the filled 5f levels of neptunium too high and the empty ones too low, so the real gap may be much wider than r²SCAN's."], "caution": "Some of these results are doubtful; see the notes after them.", "structure": {"cell": {"a": 6.888, "b": 4.097, "c": 7.298, "beta": 108.54}, "sites": [["Na", "1a", 0, 0, 0], ["Na", "1e", 0.5, 0.5, 0], ["Mn", "1f", 0, 0.5, 0.5], ["Np", "1g", 0.5, 0, 0.5], ["Se", "2m", 0.2345, 0, 0.7191], ["Se", "2n", 0.2504, 0.5, 0.2695]], "relaxed_in": "r²SCAN", "starting_structure": "a calculated one from the Alexandria database"}, "values": {"magnetic_order": "antiferromagnetic", "net_moment_μB_per_formula_unit": 0.0, "site_moments_μB": {"Mn": [4.45, -4.45], "Np": [3.06, -3.06], "Se1": [0.05, -0.05]}, "with_spin_orbit": {"sizes_of_spin_moments_μB": {"Mn": 4.45, "Np": 2.89}}, "without_it_on_the_same_k_points": {"sizes_of_spin_moments_μB": {"Mn": 4.45, "Np": 3.06}}}, "ground_state": {"method": "r²SCAN", "program": "dft", "energy_above_hull_meV_per_atom": 9}, "notes_on_the_results": {"notes": ["By their coarse meshes of k-points, the list's energies can be several meV off.", "Spins are opposed in half of the Mn–Np pairs at 4.01 Å and in all of the Mn–Mn pairs at 4.10 Å. The spins form (011) layers 1.8 Å apart, two up and two down.", "This is the lowest state found from ten collinear starts. The list's distances and energies, per Mn or Np atom, are from rougher runs with fewer k-points, on the structure relaxed from parallel spins. With the two compared states relaxed and with the full k-points, this state lies 66 meV per Mn or Np atom below parallel spins. The list leaves out further states, from −58 up.", "In its magnetic order, a distortion shifts atoms by up to 0.02 Å, which is averaged out in the structure that is given. Before that averaging, Mn has 6 Se (2 at 2.76, 2 at 2.77 and 2 at 2.80 Å)."]}}